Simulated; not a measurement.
{"formula": "ZrP2Se", "space_group": "Pm", "property": "electric field gradients and quadrupole couplings", "method": {"name": "r²SCAN+rVV10", "program": "dft", "known_error": "In our tests on 74 crystals, 83 quadrupole couplings of various elements lay typically 10% from the measured ones, and within 25% four times in five, though small ones can be far off."}, "notes": ["The gradients are for atoms at rest. Vzz is the tensor's principal value of largest size. A coupling is the size of eQVzz/h, for the isotope's tabulated quadrupole moment Q (Stone, IAEA, INDC(NDS)-0833, 2021). A site's number counts its element's sites in the structure's order."], "caution": "Some of these results are doubtful; see the notes after them.", "structure": {"cell": {"a": 3.589, "b": 3.423, "c": 6.812, "beta": 91.89}, "sites": [["Zr", "1a", 0, 0, 0], ["P", "1a", 0.4635, 0, 0.704], ["P", "1b", 1.0673, 0.5, 0.668], ["Se", "1b", 0.5077, 0.5, 0.175]], "relaxed_in": "r²SCAN+rVV10", "starting_structure": "a calculated one from the Alexandria database"}, "values": {"sites": {"Zr": {"Vzz_1e21_V_per_m2": 6.91, "asymmetry": 0.1, "Vzz_axis": "at 48° to its shortest bond (to P)", "isotope": "91Zr", "quadrupole_coupling_size_MHz": 29.4, "highest_NQR_line_MHz": 8.8}, "P1": {"Vzz_1e21_V_per_m2": -8.24, "asymmetry": 0.37}, "P2": {"Vzz_1e21_V_per_m2": -9.33, "asymmetry": 0.43}, "Se": {"Vzz_1e21_V_per_m2": 3.2, "asymmetry": 0.64}}}, "ground_state": {"method": "r²SCAN+rVV10", "program": "dft", "energy_above_hull_meV_per_atom": 87, "magnetic_order": "none"}, "notes_on_the_results": {"notes": ["At P1, P2 and Se, a coarser mesh of k-points may change the gradient by up to a quarter, or by 0.04 × 10²¹ V/m² where it is small.", "The remaining notes are on the crystal's structure and ground state.", "The crystal's relaxation moved far from the starting structure.", "The ground state's bands, in r²SCAN+rVV10, touch or overlap only slightly, and that functional can close a real gap."]}, "run_times": {"this_property": ["r²SCAN+rVV10 single point with electric field gradients, 2 runs (4 atoms): 26 s (4,608 k-points) and 67 s (12,144 k-points) on 16 vCPUs (AMD EPYC)."]}}